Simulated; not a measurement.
{"formula": "Y3Ni8Ir", "space_group": "R-3m", "property": "electric field gradients and quadrupole couplings", "method": {"name": "r²SCAN", "program": "our DFT code", "known_error": "These runs use our DFT code's usual PAW data, as the ground state did."}, "notes": ["The gradients are for atoms at rest. Vzz is the tensor's principal value of largest size. A coupling is the size of eQVzz/h, for the isotope's tabulated quadrupole moment Q (Stone, IAEA, INDC(NDS)-0833, 2021). A site's number counts its element's sites in the structure's order.", "Spin–orbit coupling is left out, which can move the gradients at and beside Ir. In our tests it moved some heavy elements' by next to nothing, and Bi's in Bi₂Se₃ by over half.", "The gradients are those of the magnetic state, whose order, uneven filling of the orbitals or slight distortion can give a site a gradient or an asymmetry that the structure's symmetry forbids. Where it makes a site's atoms differ, the largest is given. An NQR line leaves out the hyperfine field of that order, which would split it."], "caution": "Some of these results are doubtful; see the notes after them.", "values": {"sites": {"Y1": {"Vzz_1e21_V_per_m2": 7.4, "asymmetry": 0.0}, "Y2": {"Vzz_1e21_V_per_m2": 2.56, "asymmetry": 0.0}, "Ni1": {"Vzz_1e21_V_per_m2": 1.32, "asymmetry": 0.0, "isotope": "61Ni", "quadrupole_coupling_size_MHz": 5.19, "highest_NQR_line_MHz": 2.59}, "Ni2": {"Vzz_1e21_V_per_m2": -2.36, "asymmetry": 0.6, "isotope": "61Ni", "quadrupole_coupling_size_MHz": 9.23, "highest_NQR_line_MHz": 4.88}, "Ir": {"Vzz_1e21_V_per_m2": -25.6, "asymmetry": 0.0, "Vzz_axis": "along c", "isotope": "191Ir", "quadrupole_coupling_size_MHz": 505, "highest_NQR_line_MHz": 252}}}, "structure": {"cell": {"a": 4.935, "c": 24.754}, "sites": [["Y", "3a", 0, 0, 0], ["Y", "6c", 0, 0, 0.1379], ["Ni", "6c", 0, 0, 0.3333], ["Ni", "18h", 0.1656, 0.8344, 0.2544], ["Ir", "3b", 0, 0, 0.5]], "relaxed_in": "r²SCAN", "starting_structure": "a guess, made by putting other elements into another crystal's structure, and relaxing or resizing it with learned potentials"}, "ground_state": {"method": "r²SCAN", "program": "our DFT code", "energy_above_hull_meV_per_atom": 0, "magnetic_order": "ferromagnetic", "kind_of_order_is_decided_in_this_method": false}, "notes_on_the_results": {"notes": ["By Löwdin's projections in our DFT code, Ir's d orbitals hold 8.15 electrons, and dxy + dx²−y² − (dxz + dyz)/2 − dz² is +0.17, with z along the axis of Vzz. These counts move charge from anions to cations, so they compare only between sites with like neighbours, and to about 0.03 electron. A positive imbalance makes Vzz more positive, but uneven p orbitals, which aren't counted, often outweigh it.", "The gradient at Ir is less sure than the known error says.", "The gradient at Ni1 and Ni2 is less sure than the known error says. In our repeats of gradients over 0.3 × 10²¹ V/m² that passed our other checks, our DFT code's and VASP's sizes differed by over a quarter at 17 of 48 sites of Ni, against 4% of the sites of most other elements.", "At Y1, Y2, Ni1 and Ni2, a coarser mesh of k-points may change the gradient by up to a quarter, or by 0.04 × 10²¹ V/m² where it is small.", "The remaining notes are on the crystal's structure and ground state.", "The magnetic order is undecided, since the lowest states are too close to rank with confidence. DFT often gives a metal weak moments that the real one lacks, so this one's may not be real."]}, "run_times": {"this_property": ["Our DFT code, r²SCAN single point with electric field gradients (12 atoms, 1,323 k-points, spin-polarised): 2.2 min on 16 vCPUs (Intel Xeon).", "Our DFT code, r²SCAN single point with electric field gradients on a coarser k-mesh as a check (12 atoms, 500 k-points, spin-polarised): 2.6 min on 4 vCPUs (Intel Xeon).", "Our DFT code, r²SCAN single point (12 atoms, 512 k-points, spin-polarised): 36 s on 16 vCPUs (AMD EPYC).", "Together these used 56 vCPU-minutes."]}}